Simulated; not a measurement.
{"formula": "VFe3Si2", "space_group": "P-3m1", "property": "magnetic moments under pressure", "method": {"name": "r²SCAN, from cells of slightly less and more volume with the shape and atoms relaxed, at 0 K", "program": "dft", "known_error": "In our tests of r²SCAN on three strongly magnetic metals, the net moment's fall with pressure was within 12% of the measured one in two of them, but three times too small in YFe₂, and in 29 crystals whose d ln m/d ln V was 1 or more, another meta-GGA found no magnetic order in half, and typically differed by a factor of two in the rest."}, "notes": ["The remaining notes are on the crystal's structure and ground state.", "r²SCAN puts the magnetic metals Cr, Fe and Co too low in energy beside many of their compounds, so one that has been made can seem unstable, most of all where that element is among its competing phases.", "r²SCAN can give a metal moments that are too large, or that the real one lacks, and can choose the wrong order."], "caution": "The crystal's structure or ground state is in some doubt; see the notes after the results.", "values": {"log_moment_slope_with_log_volume": 4.11, "hydrostatic_bulk_modulus_GPa": 239}, "structure": {"cell": {"a": 3.931, "c": 9.645}, "sites": [["V", "2d", "1/3", "2/3", 0.1694], ["Fe", "2c", 0, 0, 0.257], ["Fe", "2d", "1/3", "2/3", 0.4211], ["Fe", "2d", "1/3", "2/3", 0.9143], ["Si", "1a", 0, 0, 0], ["Si", "1b", 0, 0, 0.5], ["Si", "2d", "1/3", "2/3", 0.666]], "relaxed_in": "r²SCAN", "starting_structure": "a calculated one from the Alexandria database"}, "ground_state": {"method": "r²SCAN", "program": "dft", "energy_above_hull_meV_per_atom": 18, "magnetic_order": "antiferromagnetic"}, "notes_on_the_results": {"notes": ["With 2% less and more volume (steps of 0.02 in ln V), and the shape and atoms relaxed, in the same magnetic order, the pressure changes by +5.03 and −4.52 GPa, which is a bulk modulus of 239 GPa. Each 1% of volume changes a by 0.34% and c by 0.33%.", "The integral of the spin density's size, which is 0.48 μB per atom, changes by −7.68% when squeezed and by +8.77% when stretched, so d ln m/d ln V is 4.11.", "The remaining notes are on the crystal's structure and ground state.", "In its magnetic order, a distortion strains the crystal by up to 1.6% and shifts atoms by up to 0.04 Å, which is averaged out in the structure that is given."]}, "run_times": {"this_property": ["r²SCAN relaxation in a fixed cell, 7 runs (24 atoms, 360 k-points, spin-polarised): from 67 s (3 steps) to 1.9 min (4 steps) on 16 vCPUs (AMD EPYC), summing to 11 min."]}}